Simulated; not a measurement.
{"formula": "BaGa2O4", "space_group": "P6_322", "property": "Seebeck coefficient against doping and temperature", "of": {"carriers": "electrons"}, "method": {"name": "Boltzmann equation at a constant relaxation time, on r²SCAN's bands with spin–orbit coupling", "program": "The DFT code and BoltzTraP2 26.3.1", "known_error": "In our only tests with gaps over 1 eV in r²SCAN, on three oxides and TiCoSb, whose gaps reach 2.2 eV, it fell short of all 14 measured coefficients, typically by a third."}, "notes": ["BoltzTraP2 interpolated the bands from 76 k-points that symmetry leaves distinct, and misses further points near the edges by about 4 meV.", "Each mass is that of one parabolic band with as many electrons and the same conductivity or Seebeck coefficient.", "The values without an axis are for grains of all orientations side by side.", "While one sign of carrier conducts, the coefficient depends on how the relaxation time changes with energy, and not on its length. The second set of values has scattering in proportion to the density of states, which in doped crystals missed measurements by more, nearly always falling short, and sometimes had the wrong sign.", "The highest power factor is sought among the dopings of 10¹⁷ to 10²¹ per cm³ that give the coefficient the carriers' own sign, and leave the Fermi level within 0.5 eV of the gap.", "Doping only moves the Fermi level in the static crystal's bands, which is crude at 10²¹ per cm³. Phonon drag and polarons are left out, and whether the crystal can be so doped or so heated isn't calculated.", "The remaining notes are on the crystal's structure and ground state.", "The gap in r²SCAN is typically 20 to 30% too narrow, by our tests."], "caution": "Some of these results are doubtful; see the notes after them.", "values": {"net_doping_per_cm3": [1e+18, 1e+19, 1e+20, 1e+21], "seebeck_coefficient_microvolt_per_K": {"300 K": [-371, -184, -54, null], "600 K": [-462, -267, -102, null], "900 K": [-516, -320, -143, null]}, "seebeck_coefficient_with_scattering_by_density_of_states_microvolt_per_K": {"300 K": [-321, -142, -31, null], "600 K": [-411, -220, -65, null], "900 K": [-463, -268, -98, null]}, "seebeck_coefficient_by_axis_microvolt_per_K": {"a": {"300 K": [-371, -184, -55, null], "600 K": [-462, -268, -103, null], "900 K": [-516, -320, -143, null]}, "c": {"300 K": [-371, -184, -51, null], "600 K": [-460, -266, -100, null], "900 K": [-515, -319, -142, null]}}, "conductivity_over_relaxation_time_1e18_per_ohm_m_s": {"300 K": [0.072, 0.71, 6.6, null], "600 K": [0.069, 0.69, 6.5, null], "900 K": [0.066, 0.66, 6.3, null]}, "conductivity_over_relaxation_time_by_axis_1e18_per_ohm_m_s": {"a": {"300 K": [0.076, 0.75, 7.0, null], "600 K": [0.073, 0.73, 6.9, null], "900 K": [0.071, 0.7, 6.7, null]}, "c": {"300 K": [0.063, 0.63, 5.8, null], "600 K": [0.061, 0.6, 5.6, null], "900 K": [0.058, 0.58, 5.4, null]}}, "fermi_level_above_the_conduction_band_bottom_eV": {"300 K": [-0.04, 0.03, 0.19, null], "600 K": [-0.15, -0.02, 0.18, null], "900 K": [-0.27, -0.09, 0.16, null]}, "conductivity_mass_in_electron_masses": {"300 K": [0.39, 0.4, 0.42, null], "600 K": [0.41, 0.41, 0.44, null], "900 K": [0.42, 0.43, 0.45, null]}, "seebeck_mass_in_electron_masses": {"300 K": [0.39, 0.39, 0.39, null], "600 K": [0.39, 0.39, 0.4, null], "900 K": [0.4, 0.4, 0.41, null]}, "highest_power_factor_over_relaxation_time_1e10_W_per_m_K2_s": {"300 K": 2.6, "600 K": 7.0, "900 K": 13}, "doping_at_that_power_factor_per_cm3": {"300 K": 2e+19, "600 K": 6e+19, "900 K": 1e+20}, "seebeck_coefficient_at_that_power_factor_microvolt_per_K": {"300 K": -128, "600 K": -137, "900 K": -128}, "gap_of_these_bands_eV": 3.71}, "structure": {"cell": {"a": 5.311, "c": 9.127}, "sites": [["Ba", "2b", 0, 0, 0.25], ["Ga", "4f", "1/3", "2/3", 0.0502], ["O", "2c", "1/3", "2/3", 0.25], ["O", "6g", 0.3314, 0, 0]], "relaxed_in": "r²SCAN", "starting_structure": "a calculated one from the Open Quantum Materials Database"}, "ground_state": {"method": "r²SCAN", "program": "dft", "energy_above_hull_meV_per_atom": 29, "magnetic_order": "none"}, "notes_on_the_results": {"notes": ["The bands have a gap of 3.71 eV, against a gap of 3.72 eV without spin–orbit coupling.", "Within 0.3 eV of their bottom, the conduction bands have minima at Γ (one valley).", "A null Seebeck coefficient at one doping is where the Fermi level would lie over 0.5 eV beyond the gap, which wasn't calculated.", "The remaining notes are on the crystal's structure and ground state.", "The crystal lies 29 meV per atom above another structure of this formula, one built by analogy with a form of BaFe₂O₄, in space group Cmc2_1."]}, "run_times": {"this_property": ["r²SCAN+SOC single point with band energies, 3 runs (14 atoms, 75 k-points): from 10 s (bands at 24 k-points) to 29 s (bands at 75 k-points) on 16 vCPUs (AMD EPYC), summing to 49 s.", "BoltzTraP2, band interpolation and Boltzmann transport (14 atoms, 26 bands, 76 irreducible k-points): 7 s on 4 vCPUs (Intel Xeon).", "BoltzTraP2, band interpolation and search for valleys (14 atoms, 26 bands, 76 irreducible k-points): 3 s on 4 vCPUs (Intel Xeon).", "Together these used 14 vCPU-minutes."]}}